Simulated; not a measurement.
{"formula": "Cr5Rh6As", "space_group": "Immm", "property": "orbital make-up of the electronic states", "method": {"name": "r²SCAN, with Löwdin's projections of the states", "program": "our DFT code", "known_error": "In our tests on 61 crystals, our DFT code and VASP agreed within 0.05 eV on a centre and 1 point on a share nine times in ten, but another choice of orbitals often changes a share by 10 to 60% of itself, and typically moves a centre by 0.1 eV, or by 0.3 for an early metal's d and 0.7 for a metal's p."}, "notes": ["Our DFT code projects the states on free atoms' orbitals, made orthogonal by Löwdin's method, and our own script averages over energy, so counts and shares are approximate.", "A shell's centre is the mean energy of the middle 80% of its filled states, over all its element's atoms, and its marks are the means around their 10% and 90% points. Its count includes its share of the bonds, so a formally empty shell has one too.", "Energies are from the Fermi level, and states are counted down to −12 eV, or −17 for Cr 3d, As 4s and As 4p. A shell may have gaps between its marks, so its centre is a mean and needn't be a level. Weight in a distant band can pull a mark far out, and the centre too.", "Densities of states are of both spins, and are converged to about 5%, except beside narrow peaks and in dips. Those at the Fermi level are averaged over about 0.1 eV, so beside a steep edge they take in its tail.", "The rest of the states lies in shells that aren't named, such as most elements' outer s, or in no orbital, as between the atoms. Most metals' empty p shells aren't projected on, so their neighbours' counts and shares take in part of that weight.", "The remaining notes are on the crystal's structure and ground state.", "r²SCAN can give a metal moments that are too large, or that the real one lacks, and can choose the wrong order.", "r²SCAN's large moments on Cr made several metals' volumes over 5% too large in our tests."], "structure": {"cell": {"a": 3.98, "b": 6.979, "c": 11.81}, "sites": [["Cr", "2a", 0, 0, 0], ["Cr", "4i", 0, 0, 0.3114], ["Cr", "4j", 0.5, 0, 0.1512], ["Rh", "4h", 0, 0.2188, 0.5], ["Rh", "8l", 0, 0.2674, 0.1669], ["As", "2d", 0.5, 0, 0.5]], "relaxed_in": "r²SCAN", "starting_structure": "a calculated one from the Alexandria database"}, "values": {"filled_shells": {"Cr 3d": {"electrons_per_atom": 4.9, "centre_eV": -2.03, "lower_mark_eV": -4.3, "upper_mark_eV": -0.5}, "Rh 4d": {"electrons_per_atom": 8.3, "centre_eV": -2.93, "lower_mark_eV": -4.9, "upper_mark_eV": -0.9}, "As 4s": {"electrons_per_atom": 1.6, "centre_eV": -12.31, "lower_mark_eV": -13.2, "upper_mark_eV": -3.6}, "As 4p": {"electrons_per_atom": 3.4, "centre_eV": -5.41, "lower_mark_eV": -6.9, "upper_mark_eV": -1.3}}, "states_at_the_fermi_level_per_eV_per_atom": 0.61, "mean_states_per_eV_per_atom_in_ranges_from_the_fermi_level": {"−1.5 to 0 eV": 1.21, "−0.3 to 0 eV": 0.69, "0 to 0.3 eV": 0.63, "0 to 1.5 eV": 0.52}, "shares_at_the_fermi_level_percent": {"Cr 3d": 45, "Rh 4d": 39, "As 4p": 2, "the rest": 13}, "states_at_the_fermi_level_per_eV_per_atom_of_its_element": {"Cr 3d": 0.66, "Rh 4d": 0.47, "As 4s": 0.028, "As 4p": 0.17}}, "ground_state": {"method": "r²SCAN", "program": "our DFT code", "energy_above_hull_meV_per_atom": 0, "magnetic_order": "antiferromagnetic"}, "notes_on_the_results": {"notes": ["Within 1.5 eV of the Fermi level the density of states, per eV and atom and averaged over about 0.1 eV, is highest (1.72) at −0.90 eV. Within 1.5 eV of the Fermi level it is lowest (0.27) at +1.25 eV."]}, "run_times": {"this_property": ["Our DFT code, r²SCAN single point with density of states (24 atoms, 135 k-points, 1,020-point k-mesh for the density of states, spin-polarised): 4.1 min on 16 vCPUs (AMD EPYC)."]}}